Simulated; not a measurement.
{"formula": "MgZnO2", "space_group": "Pmc2_1", "property": "point defect", "of": {"defect": "Mg on Zn's site"}, "method": {"name": "r²SCAN supercell at one k-point, searched from several starting structures in PBEsol, corrected for its size, and set against HSE06's band edges, with the energies of the states that are stable or nearly so from a larger supercell of 160 atoms", "program": "VASP 6.6.1, with our DFT code for the band edges and the permittivity, and pydefect 0.10.1 for the correction", "known_error": "This sort of defect wasn't checked systematically, but donors' levels deeper than 0.1 eV were 0.4 eV from measured ones on average, and anion vacancies' 0.6 eV; formation energies were 0.5 eV off for Schottky and Frenkel pairs, nearly all in halides, and a like calculation of neutral oxygen vacancies was 0.8 eV off; those tests had no larger supercell."}, "notes": ["Charges from +2 to −2 were calculated, in a supercell of 64 atoms whose images lie 10.0 Å apart. There, at one mean-value k-point, away from Γ, VASP relaxed 23 defect structures with PBEsol, and then, with r²SCAN, the best at each charge that the defect held. A relaxation stops, often at its first step in the second functional, once it is predicted to gain under 4 meV more in the first or 8 meV in the second, and that gain is counted. One that runs out of steps may have up to 50 meV left. The size correction (after Kumagai and Oba) uses a static permittivity of 6.5 to 7.7 by axis.", "An electron that might trap itself beside it wasn't sought. Only the nearest neighbours are listed, so longer bonds may be left out. HSE06 often makes so wide a gap too narrow, by a few tenths of an eV or, in the widest, by over 2 eV, so levels may lie further from one edge or both than is given, and one just inside the true gap may be missed. The edges' error also passes into the formation energies of charged states, and of those with a shallow or localised carrier.", "The remaining notes are on the crystal's structure and ground state.", "The gap in r²SCAN is typically 20 to 30% too narrow, by our tests."], "caution": "Some of these results are doubtful; see the notes after them.", "values": {"host_band_gap_eV": 3.86, "stable_charges": [0], "transition_levels": [], "formation_energy_with_fermi_level_at_valence_band_top_eV": {"0": 0.15}, "formation_energy_with_fermi_level_in_mid_gap_eV": 0.15, "growth_for_these_energies": {"favours_the_defect": "most", "chemical_potentials_from_elements_at_0_K_eV": {"Mg": -4.85, "Zn": -2.17}, "in_equilibrium_with": ["the phases into which the crystal would decompose, in its place", "solid MgO from the Materials Project"]}}, "structure": {"cell": {"a": 3.265, "b": 5.614, "c": 5.153}, "sites": [["Mg", "2a", 0, 0.1706, 0], ["Zn", "2b", 0.5, 0.3329, 0.5002], ["O", "2a", 0, 0.1638, 0.6163], ["O", "2b", 0.5, 0.3324, 0.1146]], "relaxed_in": "r²SCAN", "starting_structure": "an ordered model of a disordered alloy, made by putting other elements into a structure from the Materials Project or the Crystallography Open Database and relaxing it with the learned potential PET-OMat"}, "ground_state": {"method": "r²SCAN", "program": "our DFT code", "energy_above_hull_meV_per_atom": 51, "magnetic_order": "none"}, "notes_on_the_results": {"notes": ["Aligned by the mean electrostatic potential, HSE06's valence-band top lies 0.91 eV below r²SCAN's, and its conduction-band bottom 0.29 eV above r²SCAN's, whose gap is 2.66 eV with the supercell's settings. Unless it is said below, a deep level stays put while those edges move, so its depth changes by that edge's shift.", "With r²SCAN, VASP also relaxed the states that are stable or nearly so in a larger supercell, of 160 atoms whose images lie 13.1 Å apart, and corrected them likewise. That changed their energies by 0.00 eV at 0. The results include those changes, while the structures and any other state's energy are the first cell's. Counting from the valence-band top, the first cell alone gave no level in the gap.", "The defect is neutral at every Fermi level, with no level in the gap.", "At a charge of 0, it has 4 O at 1.97 Å, where Zn had 4 O at 1.98 Å.", "These energies put the crystal 51 meV per atom above its competing phases of other formulas, so it is taken as level with them, which narrows the chemical potentials' range or fixes them.", "With the Fermi level at the valence-band top, the formation energy is 1.45 eV at a charge of +2. By these runs that charge is never stable, and in a larger cell the defect may not keep it.", "O₂ is taken as no richer than at 1000 K and 1 bar, and all else is at 0 K. No growth is in equilibrium with so unstable a crystal. Its own atoms' chemical potentials are on average 0.05 eV higher than those that are used, and one element's may be several times that, which would shift the formation energies, but not the levels.", "Another form of this crystal is 1 meV per atom lower, so this one may be unstable to a distortion that this supercell can't hold."]}, "run_times": {"this_property": ["Our DFT code, r²SCAN single point (8 atoms, 90 k-points): 12 s on 4 vCPUs (Intel Xeon).", "Our DFT code, HSE06 single point with band energies (8 atoms, 108 k-points, bands at 4 k-points): 38 s on 16 vCPUs (AMD EPYC).", "Our DFT code, r²SCAN single point with band energies (8 atoms, 250 k-points, bands at 4 k-points): 14 s on 4 vCPUs (Intel Xeon).", "Our DFT code, r²SCAN DFPT Γ-point phonons, permittivity and Born charges with their ground state (8 atoms, 160 k-points, further k-points of its own for the field's response): 16 s on 16 vCPUs (AMD EPYC).", "pydefect, finite-size charge corrections, 24 runs: 2 to 3 s each on 4 vCPUs (AMD EPYC), summing to 52 s.", "Its runs, timed or not, include those on the perfect crystal, and any on an element, but not those behind its hull of competing phases."]}}